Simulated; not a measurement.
{"formula": "Cs2W(O2)4", "space_group": "P2_1/c", "property": "spin–orbit splittings at the band edges", "method": {"name": "r²SCAN with spin–orbit coupling", "program": "dft", "known_error": "In our tests on 11 semiconductors with no atom heavier than tellurium, r²SCAN's split-off energies were typically 5% under the measured ones (in Carrier and Wei, arXiv:cond-mat/0403409), while its gaps are usually too narrow, and its spin splittings have had only one test against measurement (Sakano et al., arXiv:1205.3005)."}, "notes": ["The bands, and so the gap, were made self-consistent with spin–orbit coupling, with no atom moved.", "The crystal has an inversion, which with time reversal keeps every level twofold, so no band's spins are split.", "Coordinates of k are in the reciprocal axes of the conventional cell.", "The remaining notes are on the crystal's structure and ground state.", "The gap in r²SCAN is typically 20 to 30% too narrow, by our tests."], "structure": {"cell": {"a": 7.147, "b": 8.995, "c": 13.963, "beta": 116.85}, "sites": [["Cs", "4e", 0.0132, 0.0218, 0.2682], ["Cs", "4e", 0.3444, 0.1892, 0.0912], ["W", "4e", 0.3169, 0.7192, 0.0848], ["O", "4e", 0.0867, 0.7023, 0.6116], ["O", "4e", 0.1435, 0.7365, 0.929], ["O", "4e", 0.2067, 0.5182, 0.077], ["O", "4e", 0.2699, 0.6276, 0.4748], ["O", "4e", 0.293, 0.635, 0.6826], ["O", "4e", 0.3619, 0.5572, 0.1877], ["O", "4e", 0.381, 0.2372, 0.847], ["O", "4e", 0.4398, 0.1462, 0.431]], "relaxed_in": "r²SCAN", "starting_structure": "a calculated one from the Materials Cloud three-dimensional crystals database, as copied in the data set Massive Atomic Diversity"}, "values": {"r²SCAN_gap_without_the_coupling_eV": 2.89, "r²SCAN_gap_with_the_coupling_eV": 2.88, "valence_top_at": "Γ", "conduction_bottom_at": "zone-boundary point k = (0.5, 0, 0)", "valence_spin_splitting_meV": 0, "valence_spin_splitting_coefficient_α_eV_Å": 0, "conduction_spin_splitting_meV": 0, "conduction_spin_splitting_coefficient_α_eV_Å": 0}, "ground_state": {"method": "r²SCAN", "program": "dft", "energy_above_hull_meV_per_atom": 268, "magnetic_order": "none"}, "notes_on_the_results": {"notes": ["Without the coupling, neither edge is a threefold level that lies clear of the other bands, so no split-off energy is given."]}, "run_times": {"this_property": ["r²SCAN+SOC single point with band energies (44 atoms, 18 k-points, with a search for the band edges over many further k-points): 53 s on 16 vCPUs (Intel Xeon)."]}}